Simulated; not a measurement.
{"formula": "Tm2O3", "space_group": "C2/m", "property": "effective masses", "method": {"name": "r²SCAN without spin–orbit coupling or phonons, as the bare bands' conductivity masses, averaged over each edge's carriers at 300 K", "program": "Our DFT code and BoltzTraP2 26.3.1", "known_error": "We have no test with 4f electrons in the core, and in our tests against HSE06 with spin–orbit coupling, r²SCAN's mean masses were 8% off for the electrons of 12 semiconductors and 13% off for the holes of nine, which were mostly too light."}, "notes": ["A carrier's mass is the harmonic mean over directions.", "The distance to the next band is the least at one k-point, among the states within 0.1 eV of the edge.", "Real 4f levels, which are left out, can lie within the gap, and then take the place of a band edge.", "Coordinates of k are in the reciprocal axes of the conventional cell.", "The remaining notes are on the crystal's structure and ground state.", "Tm is calculated as trivalent, with its 4f electrons held in the core, so their moment and levels are left out. Its PAW file is pslibrary's, regenerated with an added f projector that was set by agreement with VASP.", "Tm's empty 4f level may really lie below the conduction band, and narrow the gap.", "The gap in r²SCAN is usually too narrow, unless a real 4f level lies inside it."], "caution": "The crystal's structure or ground state is in some doubt; see the notes after the results.", "values": {"electron_mass_mₑ": 1.0, "electron_masses_by_direction_mₑ": {"at 20° from [10−1]": 0.81, "along b": 1.0, "at 8° from [101]": 1.5}, "electron_density_of_states_mass_mₑ": 1.0, "effective_density_of_conduction_states_at_300_K_per_cm3": 2.6e+19, "conduction_bottom_at": "zone-boundary point k = (1, 0, 0)", "distance_to_the_next_conduction_band_eV": 0.72, "hole_mass_mₑ": 2.8, "hole_masses_by_direction_mₑ": {"along b": 2.2, "at 6° from the normal to the bc plane": 2.6, "at 6° from c": 4.3}, "hole_density_of_states_mass_mₑ": 3.4, "effective_density_of_valence_states_at_300_K_per_cm3": 1.6e+20, "valence_top_at": "Γ", "distance_to_the_next_valence_band_eV": 0.01}, "structure": {"cell": {"a": 13.711, "b": 3.404, "c": 8.428, "beta": 100.17}, "sites": [["Tm", "4i", 0.1352, 0, 0.4866], ["Tm", "4i", 0.191, 0, 0.1372], ["Tm", "4i", 0.4673, 0, 0.1861], ["O", "2a", 0, 0, 0], ["O", "4i", 0.0297, 0, 0.6568], ["O", "4i", 0.2928, 0, 0.3772], ["O", "4i", 0.3255, 0, 0.0311], ["O", "4i", 0.3726, 0, 0.7184]], "relaxed_in": "r²SCAN", "starting_structure": "a calculated one from the Open Quantum Materials Database"}, "ground_state": {"method": "r²SCAN", "program": "our DFT code", "energy_above_hull_meV_per_atom": 38, "magnetic_order_without_4f_moments": "none"}, "notes_on_the_results": {"notes": ["The remaining notes are on the crystal's structure and ground state.", "The crystal lies 38 meV per atom above another structure of this formula, a measured one (COD 1520870) in space group Ia-3."]}, "run_times": {"this_property": ["Our DFT code, r²SCAN single point with band energies, 5 runs (15 atoms, 60 k-points): from 9 s (bands at 82 k-points) to 19 s (bands at 320 k-points) on 16 vCPUs (AMD EPYC), summing to 70 s.", "BoltzTraP2, band interpolation and Boltzmann transport (15 atoms, 6 bands, 593 irreducible k-points): 8 s on 4 vCPUs (Intel Xeon).", "Together these used 19 vCPU-minutes."]}}